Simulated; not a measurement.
{"formula": "Ba2SeO5", "space_group": "I4mm", "property": "Seebeck coefficient against doping and temperature", "of": {"carriers": "electrons"}, "method": {"name": "Boltzmann equation at a constant relaxation time, on HSE06's bands with spin–orbit coupling, as our own script fitted them to its levels and r²SCAN's", "program": "The DFT code and BoltzTraP2 26.3.1", "known_error": "In our only tests with gaps over 1 eV in r²SCAN, on three oxides and TiCoSb, whose gaps reach 2.2 eV, it fell short of all 14 measured coefficients, typically by a third."}, "notes": ["BoltzTraP2 interpolated the bands from 74 k-points that symmetry leaves distinct, and misses further points near the edges by about 1 meV.", "Each mass is that of one parabolic band with as many electrons and the same conductivity or Seebeck coefficient.", "The values without an axis are for grains of all orientations side by side.", "While one sign of carrier conducts, the coefficient depends on how the relaxation time changes with energy, and not on its length. The second set of values has scattering in proportion to the density of states, which in doped crystals missed measurements by more, nearly always falling short, and sometimes had the wrong sign.", "The highest power factor is sought among the dopings of 10¹⁷ to 10²¹ per cm³ that give the coefficient the carriers' own sign, and leave the Fermi level within 0.5 eV of the gap.", "Doping only moves the Fermi level in the static crystal's bands, which is crude at 10²¹ per cm³. Phonon drag and polarons are left out, and whether the crystal can be so doped or so heated isn't calculated.", "The remaining notes are on the crystal's structure and ground state.", "The gap in r²SCAN is typically 20 to 30% too narrow, by our tests."], "values": {"net_doping_per_cm3": [1e+18, 1e+19, 1e+20, 1e+21], "seebeck_coefficient_microvolt_per_K": {"300 K": [-435, -242, -86, -22], "600 K": [-527, -331, -151, -44], "900 K": [-582, -385, -198, -65]}, "seebeck_coefficient_with_scattering_by_density_of_states_microvolt_per_K": {"300 K": [-383, -194, -55, -6], "600 K": [-474, -279, -106, -13], "900 K": [-526, -329, -145, -22]}, "seebeck_coefficient_by_axis_microvolt_per_K": {"a": {"300 K": [-435, -242, -87, -23], "600 K": [-528, -332, -152, -46], "900 K": [-584, -387, -200, -68]}, "c": {"300 K": [-433, -240, -84, -19], "600 K": [-523, -327, -146, -37], "900 K": [-576, -379, -191, -56]}}, "conductivity_over_relaxation_time_1e18_per_ohm_m_s": {"300 K": [0.044, 0.43, 4.1, 31], "600 K": [0.041, 0.41, 4.0, 31], "900 K": [0.039, 0.39, 3.8, 30]}, "conductivity_over_relaxation_time_by_axis_1e18_per_ohm_m_s": {"a": {"300 K": [0.049, 0.49, 4.6, 37], "600 K": [0.047, 0.47, 4.5, 37], "900 K": [0.045, 0.45, 4.3, 36]}, "c": {"300 K": [0.033, 0.33, 3.0, 20], "600 K": [0.031, 0.3, 2.9, 20], "900 K": [0.028, 0.28, 2.7, 19]}}, "fermi_level_above_the_conduction_band_bottom_eV": {"300 K": [-0.06, 0.0, 0.11, 0.48], "600 K": [-0.19, -0.06, 0.09, 0.47], "900 K": [-0.33, -0.15, 0.06, 0.46]}, "conductivity_mass_in_electron_masses": {"300 K": [0.65, 0.65, 0.69, 0.9], "600 K": [0.68, 0.68, 0.71, 0.91], "900 K": [0.72, 0.72, 0.74, 0.93]}, "seebeck_mass_in_electron_masses": {"300 K": [0.63, 0.64, 0.65, 0.73], "600 K": [0.65, 0.65, 0.66, 0.74], "900 K": [0.66, 0.67, 0.68, 0.74]}, "highest_power_factor_over_relaxation_time_1e10_W_per_m_K2_s": {"300 K": 3.3, "600 K": 9.1, "900 K": 16}, "doping_at_that_power_factor_per_cm3": {"300 K": 5e+19, "600 K": 1e+20, "900 K": 2e+20}, "seebeck_coefficient_at_that_power_factor_microvolt_per_K": {"300 K": -130, "600 K": -136, "900 K": -138}, "gap_of_these_bands_eV": 3.86}, "structure": {"cell": {"a": 5.99, "c": 7.648}, "sites": [["Ba", "4b", 0, 0.5, 0], ["Se", "2a", 0, 0, 0.2294], ["O", "2a", 0, 0, 0.0107], ["O", "8c", 0.2044, 0.2044, 0.2781]], "relaxed_in": "r²SCAN", "starting_structure": "a calculated one from the Alexandria database"}, "ground_state": {"method": "r²SCAN", "program": "dft", "energy_above_hull_meV_per_atom": 28, "magnetic_order": "none"}, "notes_on_the_results": {"notes": ["The bands are r²SCAN's, corrected by a fit to HSE06's own levels at 42 k-points. Near the edges the fit misses a point that is left out of it by about 2 meV, on average.", "The bands have a gap of 3.86 eV, against a gap of 2.60 eV in r²SCAN with spin–orbit coupling.", "Within 0.3 eV of their bottom, the conduction bands have minima at Γ (one valley)."]}, "run_times": {"this_property": ["r²SCAN+SOC single point with band energies, 2 runs (8 atoms, 75 k-points): 12 s (bands at 40 k-points) and 14 s (bands at 43 k-points) on 16 vCPUs (Intel Xeon).", "r²SCAN+SOC single point with band energies, 4 runs (8 atoms, 75 k-points): from 12 s (bands at 3 k-points) to 17 s (bands at 12 k-points) on 4 vCPUs (Intel Xeon), summing to 56 s.", "Gaussian-process model of a hybrid's correction to the bands, 3 runs: 1 to 2 s each on 4 vCPUs (Intel Xeon), summing to 5 s.", "HSE06+SOC single point with band energies, 2 runs (8 atoms, 75 k-points, light settings): 1.7 min (bands at 12 k-points) and 1.9 min (bands at 18 k-points) on 16 vCPUs (Intel Xeon).", "BoltzTraP2, band interpolation and Boltzmann transport (8 atoms, 14 bands, 74 irreducible k-points): 9 s on 4 vCPUs (Intel Xeon).", "BoltzTraP2, band interpolation and search for valleys (8 atoms, 14 bands, 74 irreducible k-points): 3 s on 4 vCPUs (Intel Xeon).", "Together these used 69 vCPU-minutes."]}}